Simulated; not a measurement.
{"formula": "MnGe", "space_group": "P2_13", "property": "dilute substitutional solute", "of": {"solute": "Ta"}, "method": {"name": "r²SCAN supercell, relaxed in a fixed cell and corrected for its strain", "program": "dft", "known_error": "In pure non-magnetic metals, plain r²SCAN missed 22 measured heats of solution by 0.13 eV on average and up to 0.5, 32 changes of volume by 0.6 Å³ and up to 3.8, with transition metals' the worst, and 18 bindings with a vacancy by 0.07 eV and up to 0.2, and all three heats at saturation were 0.3 to 0.7 eV too high; no compound was checked; no magnet was checked in this functional."}, "notes": ["One atom of Ta took the place of one of Mn or Ge in an antiferromagnetic supercell of 64 atoms that repeats every 9.7 Å, and the atoms were relaxed in the fixed cell. Each of four unlike sites was calculated.", "The remaining notes are on the crystal's structure and ground state.", "A real form can lie above another if it is made at high pressure or temperature. DFT can also misrank two forms, as r²SCAN puts rutile above anatase, and hcp Co above bcc.", "A non-collinear magnetic order, of which none was calculated, may be lower.", "r²SCAN can give a metal moments that are too large, or that the real one lacks, and can choose the wrong order.", "r²SCAN's large moments on Mn made several metals' volumes over 5% too large in our tests."], "caution": "The crystal's structure or ground state is in some doubt; see the notes after the results.", "values": {"replaces": "Mn", "heat_of_solution_from_its_element_eV": -0.4, "chemical_potential_of_the_replaced_atom_for_that_heat_from_its_element_eV": -0.31, "heat_of_solution_at_saturation_eV": 0.3, "change_of_volume_Å3_per_solute_atom": 9.0}, "structure": {"cell": {"a": 4.855}, "sites": [["Mn", "4a", 0.3619, 0.3619, 0.3619], ["Ge", "4a", 0.6558, 0.6558, 0.6558]], "relaxed_in": "r²SCAN", "starting_structure": "a calculated one from the Materials Project"}, "ground_state": {"method": "r²SCAN", "program": "dft", "energy_above_hull_meV_per_atom": 88, "magnetic_order": "antiferromagnetic"}, "notes_on_the_results": {"notes": ["Its heat of solution on Mn is −0.40 eV, counted from bcc Ta (space group Im-3m), so dissolving it gives off heat. By these energies the host lies above a mixture of other phases, and so can't grow in equilibrium. The conditions that those would set stand in for its growth, with a chemical potential, counted from the element at 0 K, of −0.31 eV for Mn. The heat would be −0.34 eV on Mn, 0.27 eV on Ge and 0.35 eV on Ge. At saturation the heat on Mn is 0.30 eV, with chemical potentials, counted from the elements at 0 K, of −0.70 eV for Ta and −0.31 eV for Mn, in equilibrium with elemental Ge, solid Mn₅Ge₃ from the Materials Project and solid TaMnGe from the Materials Project. The higher the heat at saturation, the less dissolves. The host lies 88 meV per atom above its competing phases of other formulas, and is taken as level with them for the chemical potentials, which is a convention: setting them by the host and some of those phases could move a heat by many times that much.", "With the Ta on Mn, relaxing moves the nearest atoms: 7 Ge by 0.06 Å outwards on average; 4 Mn by 0.01 Å outwards. The Ta ends 0.03 Å off the site, and as nearest neighbours has 7 Ge at 2.54 to 2.79 Å and 6 Mn at 2.96 to 3.01 Å. By the cell's stress and the host's bulk modulus, each atom of Ta would swell the crystal by 9.0 Å³, or 63% of a mean atom's volume. For the fixed cell's strain, 0.01 eV has been taken off its energy there. For a large misfit, larger cells changed the heats by up to 0.2 eV in our three tests, and may change them by more. The Ta itself has next to no moment. The cell has a net moment of 2.79 μB.", "On Mn the Ta would change the volume by +10.5 Å³, has next to no moment, and has 7 Ge at 2.55 to 2.78 Å and 6 Mn at 2.95 to 3.02 Å. On Ge it would change the volume by +3.9 Å³, has next to no moment, and has 7 Mn at 2.61 to 2.77 Å and 6 Ge at 2.79 to 2.93 Å. On Ge it would change the volume by +4.5 Å³, has a moment of 0.33 μB, and has 7 Mn at 2.65 to 2.76 Å and 6 Ge at 2.84 to 2.91 Å.", "No site between the atoms was calculated. Each cell was relaxed again after the Ta had been pushed 0.3 Å off its place, so that no symmetry could hold it. That gained no more than 0.02 eV. A lower form may still have been missed. Zero-point motion and the entropy of vibrations are left out.", "The remaining notes are on the crystal's structure and ground state.", "Another structure of this formula, one built by analogy with a form of NiGe, in space group P6_3/mmc, lies 57 meV per atom below the crystal.", "In its magnetic order, a distortion strains the crystal by up to 1.0% and shifts atoms by up to 0.04 Å, which is averaged out in the structure that is given."]}, "run_times": {"this_property": ["Choice of a supercell: 2 s on 16 vCPUs (Intel Xeon).", "r²SCAN single point (16 atoms, 576 k-points, spin-polarised): 50 s on 16 vCPUs (AMD EPYC).", "r²SCAN single point, 14 runs (spin-polarised): from 41 s (16 atoms, 576 k-points) to 10 min (64 atoms, 144 k-points) on 16 vCPUs (AMD EPYC), summing to 49 min.", "r²SCAN relaxation in a fixed cell, 12 runs (64 atoms, 16 k-points, spin-polarised): from 2.0 min (4 steps) to 3.1 min (6 steps) on 16 vCPUs (AMD EPYC), summing to 31 min.", "Together these used 22 vCPU-hours.", "Its runs, timed or not, include those on the perfect crystal, but not any shared ones behind its elements' energies and its competing phases."]}}